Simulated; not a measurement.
{"formula": "Zr4C2AsS", "space_group": "P-6m2", "property": "Bader charges", "method": {"name": "r²SCAN, with Bader's analysis of the density", "program": "our DFT code", "known_error": "In our tests on over 100 crystals, our DFT code's and VASP's mean charges of an element differed by 0.01 e in the median, and by about 0.3 e at most, in perchlorates, where our DFT code's match a calculation with all the electrons."}, "notes": ["A Bader charge is not an oxidation state: in a salt it's usually smaller, and in an alloy it also counts how the atoms share the space.", "Our own script averages the atoms' charges, and gives any maximum of the density on a bond between two like atoms of a non-metal or metalloid to those atoms.", "Electrons between the atoms, as in an electride, count as an atom's unless the density has a maximum there."], "values": {"mean_charges_e": {"Zr": 1.81, "C": -2.19, "As": -1.44, "S": -1.42}, "mean_basin_volumes_Å3": {"Zr": 12.9, "C": 15.5, "As": 23.8, "S": 21.8}}, "structure": {"cell": {"a": 3.455, "c": 12.382}, "sites": [["Zr", "2g", 0, 0, 0.3533], ["Zr", "2h", "1/3", "2/3", 0.1531], ["C", "2i", "2/3", "1/3", 0.2549], ["As", "1a", 0, 0, 0], ["S", "1d", "1/3", "2/3", 0.5]], "relaxed_in": "r²SCAN", "starting_structure": "a calculated one from the Open Quantum Materials Database"}, "ground_state": {"method": "r²SCAN", "program": "our DFT code", "energy_above_hull_meV_per_atom": 24, "magnetic_order": "none"}, "run_times": {"this_property": ["Our DFT code, r²SCAN single point with Bader charges (8 atoms, 784 k-points): 23 s on 4 vCPUs (AMD EPYC)."]}}